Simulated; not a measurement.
{"subject": "A step of wet etching: the Si–O bond of Si(OSiH₃)₃–OSiH₃, attacked in water by HF₂⁻, with 3 further water molecules", "context": "The cluster is a free molecule that stands for one site of SiO₂, with no lattice to hold it. The etchant is met in buffered and dilute HF. Clusters and etchants are crossed systematically, so this needn't be a workable etch, and one step's rate isn't a film's etch rate.", "cluster_smiles": "[SiH3]O[Si:1](O[SiH3])(O[SiH3])[O:2][SiH3]", "etchant_smiles": "[F-:3].F", "numbered_atoms": "1 is the centre, 2 leaves it, and 3 or an atom like it attacks. Protons on N, O, S and halogens are free to move, so the names are of the starting forms.", "total_charge": -1, "method": {"search": "A learned potential (OrbMol-v2), with a correction for the solvent that we fitted to DFT, searched at random for the complexes, intermediates and saddles, with protons passing directly or by way of the other molecules. It kept only paths on which the named etchant breaks the named bond, though a water may bind the centre too, and which leave the cluster's other bonds whole. So an attack by another of the molecules, on another bond or on a capping group may be faster. Most of that search ran on a quicker network that we taught to copy the potential, which then refined the lowest. All structures are closed shells, so no path by way of radicals, or of the solid's own electrons and holes, was searched.", "structures_and_vibrations": "B3LYP-D4 in PySCF, in a C-PCM continuum of water with SMD's radii (but at least 2 Å for metals), then converged the lowest candidates, followed each saddle downhill to both its ends by relaxations in short steps, and gave the vibrations, by differences of its forces. Its basis is def2-SVP on H to F, and def2-TZVP on heavier atoms without the main groups' f functions, with diffuse functions on N, chalcogens and halogens. Every structure, vibration and energy here is from DFT or beyond. ", "energies": "Final energies are single points by PySCF, in the def2-TZVPD basis with density fitting, in SMD's continuum of water at 25 °C, with SMD18's radii for Br and I and at least 2 Å for each metal. Elements past Kr have def2's scalar-relativistic core potentials, and there is no other relativity, no spin–orbit coupling and no counterpoise correction. The second continuum is C-PCM, with 1.2 times the van der Waals radii (1.32 Å for H, and at least 2.4 Å for metals) and no surface tensions. The values in a vacuum are on the same structures. There most ions with two or more negative charges don't bind their last electrons, which only the basis holds in. CCSD(T) is a composite estimate of its basis limit in a vacuum, with ωB97M-V's solvation energy added: Hartree–Fock in quadruple zeta, MP2's correlation extrapolated from triple and quadruple zeta (both by PySCF), and Psi4's DLPNO-CCSD(T) less its local MP2 in triple zeta, with its normal cut-offs, but for a tight one on pairs and looser ones on triples. The bases are jun-cc-pV(n+d)Z for H, B to F and Al to Cl, cc-pwCVnZ for the d block, and aug-cc-pwCVnZ less its highest diffuse shell for the heavier p block, with core potentials from Cu on. The d block's outer cores and the heavier p block's d shells are correlated, and other cores are frozen. On 14 small reactions of ours, the local approximation was 0.014 eV (0.6% of their mean size) from canonical CCSD(T) on average, and at most 0.04 eV (3%), and bound every complex a little too weakly.", "charges_and_bond_orders": "Charges, Wiberg's bond orders (both in intrinsic atomic orbitals) and frontier levels are ωB97M-V's in SMD. Atoms are numbered by their lines in that point's own structure, and angles are in degrees.", "free_energies": "A free energy adds to each method's energy the zero-point and thermal terms of a rigid rotor and harmonic oscillator, with Grimme's free-rotor entropy for soft modes, at 1 mol/L. Each state is the lowest arrangement that was found for it, with no symmetry number or entropy of conformers, so values are for one bond. Changes of conformer and of hydrogen bonds, the moves of protons away from an intermediate's centre or within the reactants' and products' complexes, and a metal's uptake of water are all taken to be fast.", "barriers_and_rates": "The barrier is the largest rise in free energy along the path, from the separate reactants, their complex, or any intermediate that is reached before that rise's top. B3LYP-D4, with estimated thermal terms, judges which minima off the path are so reached. But where such a minimum seemed deep enough to raise the barrier, and its way in lay within about 30 kJ/mol of that top, ωB97M-V at 25 °C settles it for all methods. Every method's barrier is along the path that is lowest by ωB97M-V, which needn't be its own lowest. Rates are Eyring's, with no tunnelling or recrossing. The continuum is that of pure water at 25 °C at every temperature, which is a rough stand-in for a hot or concentrated bath, and its own entropy is counted in the energy. Bringing molecules together costs a gas's entropy here, so a barrier from the separate reactants probably grows too fast with temperature, by roughly 15 kJ/mol in 100 K, and these rates give no reliable activation energy."}, "known_errors": "These calculations missed their check against measurements, in every method. On 31 measured rates of molecules in water, ωB97M-V's barriers are 13 kJ/mol (17%) off on average, which is over a hundredfold in rate. It orders 49 of 53 clearly different pairs of molecules' rates rightly, but its differences are about as far off as the measured ones are large. Against 19 etch rates of Si, Ge and their compounds, each taken as one site's barrier, it's 27 kJ/mol (30%) off, and orders only 16 of 21 clear pairs rightly, so it doesn't predict selectivities. Its 22 activation energies are 30 kJ/mol (51%) too low on average. No molecule tested an oxidation, fluoride's attack on Si, or any bond of Si or Ge but Si–O, and nothing tested HfO₂, ZrO₂, a low-k film or any III–V compound but AlN. For Si–O bonds, ωB97M-V's barriers are 13 kJ/mol (19%) too high on average for four methylsiloxanes with H₃O⁺ and OH⁻, but 30 (30%) too low against six etch rates of silica. In our own tests, three new searches in place of the one, with an earlier and less thorough way of following them up, moved 102 barriers by 4 kJ/mol (6%) on average, 13 of them by over 10, and by at most 26. Converging and vibrating the structures again in a triple-zeta basis on every atom moved 21 smaller cases' barriers by 1.2 kJ/mol (1.4%) on average, and by at most 4. The forces leave out the grid's response. Adding it, on a finer grid, moved 34 structures' free energies by 0.3 kJ/mol on average (0.4% of a typical barrier), and by at most 3.", "separate_reactants": {"about": "The zero of every level is the cluster alone at 1 mol/L, and the etchant together with its waters at 1 mol/L, each in the continuum. The etchant's waters are arranged as in a further search, for forms with fewer hydrogen bonds, whose softer vibrations lower the free energy. ", "cluster": {"centre": "Si3", "centre's_charge": 1.95, "centre's_neighbours": [{"atoms": "Si3–O8", "group": "O(Si), which leaves", "length_ang": 1.62, "bond_order": 0.73, "charge": -1.02, "hydrogen_bonds_accepted": 0}, {"atoms": "Si3–O2", "group": "O(Si)", "length_ang": 1.618, "bond_order": 0.73, "charge": -1.01, "hydrogen_bonds_accepted": 0, "angle_from_the_leaving_atom": 110}, {"atoms": "Si3–O4", "group": "O(Si)", "length_ang": 1.62, "bond_order": 0.73, "charge": -1.02, "hydrogen_bonds_accepted": 0, "angle_from_the_leaving_atom": 110}, {"atoms": "Si3–O6", "group": "O(Si)", "length_ang": 1.615, "bond_order": 0.74, "charge": -1.01, "hydrogen_bonds_accepted": 0, "angle_from_the_leaving_atom": 110}], "highest_filled_eV": -11.039, "lowest_empty_eV": 0.713, "imaginary_modes_counted_as_real_per_cm": ["9i"]}, "etchant_with_its_waters": {"molecules": "HF₂⁻ + 3 H₂O", "highest_filled_eV": -11.33, "imaginary_modes_counted_as_real_per_cm": ["52i"]}}, "mechanism": "associative: the centre takes a new group, and the bond breaks afterwards", "lowest_path_found": [{"point": "the reactants' complex", "molecules": "Si₅H₁₂O₄ + HF₂⁻ + 3 H₂O", "free_energy_at_25_C_kJ_per_mol": {"ωB97M-V": 47.2, "PBE0-D3(BJ)": 45.3, "r²SCAN-D4": 40.8, "LC-ωPBE-D3(BJ)": 49.8, "ωB97M-V in C-PCM": 46.3}, "energy_without_thermal_terms_by_ωB97M-V_kJ_per_mol": -35.1, "centre": "Si3", "centre's_charge": 1.94, "centre's_neighbours": [{"atoms": "Si3–O8", "group": "O(Si), which leaves", "length_ang": 1.629, "bond_order": 0.71, "charge": -1.0, "hydrogen_bonds_accepted": 1}, {"atoms": "Si3–O2", "group": "O(Si)", "length_ang": 1.615, "bond_order": 0.74, "charge": -1.01, "hydrogen_bonds_accepted": 0, "angle_from_the_leaving_atom": 108}, {"atoms": "Si3–O4", "group": "O(Si)", "length_ang": 1.608, "bond_order": 0.76, "charge": -1.0, "hydrogen_bonds_accepted": 0, "angle_from_the_leaving_atom": 110}, {"atoms": "Si3–O6", "group": "O(Si)", "length_ang": 1.626, "bond_order": 0.72, "charge": -1.0, "hydrogen_bonds_accepted": 1, "angle_from_the_leaving_atom": 109}]}, {"point": "saddle 1", "what": "Between the two ends of its descents, Si3–F10 forms.", "unstable_mode_per_cm": "130i", "that_mode_mostly_changes": ["Si3–F10"], "free_energy_at_25_C_kJ_per_mol": {"ωB97M-V": 62.4, "PBE0-D3(BJ)": 70.5, "r²SCAN-D4": 56.3, "LC-ωPBE-D3(BJ)": 72.2, "ωB97M-V in C-PCM": 63.7}, "energy_without_thermal_terms_by_ωB97M-V_kJ_per_mol": -30.1, "centre": "Si3", "centre's_charge": 1.9, "centre's_neighbours": [{"atoms": "Si3–O8", "group": "O(Si), which leaves", "length_ang": 1.638, "bond_order": 0.7, "charge": -1.01, "hydrogen_bonds_accepted": 0}, {"atoms": "Si3–O2", "group": "O(Si)", "length_ang": 1.633, "bond_order": 0.72, "charge": -1.0, "hydrogen_bonds_accepted": 0, "angle_from_the_leaving_atom": 117}, {"atoms": "Si3–O4", "group": "O(Si)", "length_ang": 1.635, "bond_order": 0.71, "charge": -1.0, "hydrogen_bonds_accepted": 0, "angle_from_the_leaving_atom": 118}, {"atoms": "Si3–O6", "group": "O(Si)", "length_ang": 1.679, "bond_order": 0.63, "charge": -1.03, "hydrogen_bonds_accepted": 0, "angle_from_the_leaving_atom": 99}, {"atoms": "Si3–F10", "group": "F", "length_ang": 2.233, "bond_order": 0.2, "charge": -0.64, "hydrogen_bonds_accepted": 2, "angle_from_the_leaving_atom": 80}]}, {"point": "intermediate 1", "what": "an adduct", "molecules": "Si₅H₁₂O₄F⁻ + HF + 3 H₂O", "free_energy_at_25_C_kJ_per_mol": {"ωB97M-V": 46.5, "PBE0-D3(BJ)": 51.9, "r²SCAN-D4": 41.0, "LC-ωPBE-D3(BJ)": 53.7, "ωB97M-V in C-PCM": 43.5}, "energy_without_thermal_terms_by_ωB97M-V_kJ_per_mol": -50.4, "centre": "Si3", "centre's_charge": 1.88, "centre's_neighbours": [{"atoms": "Si3–O8", "group": "O(Si), which leaves", "length_ang": 1.764, "bond_order": 0.52, "charge": -1.0, "hydrogen_bonds_accepted": 1}, {"atoms": "Si3–O2", "group": "O(Si)", "length_ang": 1.669, "bond_order": 0.67, "charge": -1.0, "hydrogen_bonds_accepted": 0, "angle_from_the_leaving_atom": 91}, {"atoms": "Si3–O4", "group": "O(Si)", "length_ang": 1.684, "bond_order": 0.64, "charge": -1.0, "hydrogen_bonds_accepted": 1, "angle_from_the_leaving_atom": 91}, {"atoms": "Si3–O6", "group": "O(Si)", "length_ang": 1.666, "bond_order": 0.68, "charge": -1.01, "hydrogen_bonds_accepted": 0, "angle_from_the_leaving_atom": 91}, {"atoms": "Si3–F10", "group": "F", "length_ang": 1.748, "bond_order": 0.46, "charge": -0.63, "hydrogen_bonds_accepted": 0, "angle_from_the_leaving_atom": 179}]}, {"point": "saddle 2", "what": "Between the two ends of its descents, H27 moves from F11 to O8.", "unstable_mode_per_cm": "29i", "that_mode_mostly_changes": ["F11–H27", "O8–H27"], "free_energy_at_25_C_kJ_per_mol": {"ωB97M-V": 51.3, "PBE0-D3(BJ)": 59.5, "r²SCAN-D4": 45.8, "LC-ωPBE-D3(BJ)": 58.6, "ωB97M-V in C-PCM": 54.9}, "energy_without_thermal_terms_by_ωB97M-V_kJ_per_mol": -36.8, "centre": "Si3", "centre's_charge": 1.9, "centre's_neighbours": [{"atoms": "Si3–O8", "group": "OH(Si), which leaves", "length_ang": 1.855, "bond_order": 0.43, "charge": -0.9, "hydrogen_bonds_accepted": 0}, {"atoms": "Si3–O2", "group": "O(Si)", "length_ang": 1.657, "bond_order": 0.68, "charge": -1.01, "hydrogen_bonds_accepted": 0, "angle_from_the_leaving_atom": 91}, {"atoms": "Si3–O4", "group": "O(Si)", "length_ang": 1.663, "bond_order": 0.68, "charge": -1.0, "hydrogen_bonds_accepted": 1, "angle_from_the_leaving_atom": 88}, {"atoms": "Si3–O6", "group": "O(Si)", "length_ang": 1.656, "bond_order": 0.68, "charge": -1.0, "hydrogen_bonds_accepted": 0, "angle_from_the_leaving_atom": 86}, {"atoms": "Si3–F10", "group": "F", "length_ang": 1.715, "bond_order": 0.49, "charge": -0.62, "hydrogen_bonds_accepted": 0, "angle_from_the_leaving_atom": 177}], "other_changing_bonds": [{"atoms": "O8–H27", "length_ang": 1.187, "bond_order": 0.43}, {"atoms": "F11–H27", "length_ang": 1.159, "bond_order": 0.39}]}, {"point": "intermediate 2", "what": "an adduct", "molecules": "Si₅H₁₃O₄F + F⁻ + 3 H₂O", "free_energy_at_25_C_kJ_per_mol": {"ωB97M-V": 48.1, "PBE0-D3(BJ)": 55.3, "r²SCAN-D4": 42.6, "LC-ωPBE-D3(BJ)": 53.9, "ωB97M-V in C-PCM": 52.4}, "energy_without_thermal_terms_by_ωB97M-V_kJ_per_mol": -35.7, "centre": "Si3", "centre's_charge": 1.9, "centre's_neighbours": [{"atoms": "Si3–O8", "group": "OH(Si), which leaves", "length_ang": 1.876, "bond_order": 0.41, "charge": -0.89, "hydrogen_bonds_accepted": 0}, {"atoms": "Si3–O2", "group": "O(Si)", "length_ang": 1.66, "bond_order": 0.68, "charge": -1.0, "hydrogen_bonds_accepted": 1, "angle_from_the_leaving_atom": 90}, {"atoms": "Si3–O4", "group": "O(Si)", "length_ang": 1.656, "bond_order": 0.68, "charge": -1.0, "hydrogen_bonds_accepted": 0, "angle_from_the_leaving_atom": 86}, {"atoms": "Si3–O6", "group": "O(Si)", "length_ang": 1.65, "bond_order": 0.7, "charge": -1.01, "hydrogen_bonds_accepted": 0, "angle_from_the_leaving_atom": 88}, {"atoms": "Si3–F10", "group": "F", "length_ang": 1.71, "bond_order": 0.5, "charge": -0.62, "hydrogen_bonds_accepted": 0, "angle_from_the_leaving_atom": 178}]}, {"point": "saddle 3", "what": "Between the two ends of its descents, Si3–O8 breaks.", "unstable_mode_per_cm": "107i", "that_mode_mostly_changes": ["Si3–O8"], "free_energy_at_25_C_kJ_per_mol": {"ωB97M-V": 63.9, "PBE0-D3(BJ)": 71.3, "r²SCAN-D4": 61.8, "LC-ωPBE-D3(BJ)": 70.6, "ωB97M-V in C-PCM": 68.6}, "energy_without_thermal_terms_by_ωB97M-V_kJ_per_mol": -28.2, "centre": "Si3", "centre's_charge": 1.94, "centre's_neighbours": [{"atoms": "Si3–O8", "group": "OH(Si), which leaves", "length_ang": 2.214, "bond_order": 0.22, "charge": -0.88, "hydrogen_bonds_accepted": 0}, {"atoms": "Si3–O2", "group": "O(Si)", "length_ang": 1.634, "bond_order": 0.71, "charge": -1.0, "hydrogen_bonds_accepted": 1, "angle_from_the_leaving_atom": 83}, {"atoms": "Si3–O4", "group": "O(Si)", "length_ang": 1.632, "bond_order": 0.7, "charge": -1.0, "hydrogen_bonds_accepted": 0, "angle_from_the_leaving_atom": 80}, {"atoms": "Si3–O6", "group": "O(Si)", "length_ang": 1.618, "bond_order": 0.74, "charge": -1.0, "hydrogen_bonds_accepted": 0, "angle_from_the_leaving_atom": 85}, {"atoms": "Si3–F10", "group": "F", "length_ang": 1.656, "bond_order": 0.56, "charge": -0.61, "hydrogen_bonds_accepted": 0, "angle_from_the_leaving_atom": 178}]}, {"point": "the products' complex", "molecules": "Si₄H₉O₃F₂⁻ + SiH₄O + 3 H₂O", "free_energy_at_25_C_kJ_per_mol": {"ωB97M-V": 22.2, "PBE0-D3(BJ)": 33.5, "r²SCAN-D4": 17.5, "LC-ωPBE-D3(BJ)": 37.4, "ωB97M-V in C-PCM": 25.3}, "energy_without_thermal_terms_by_ωB97M-V_kJ_per_mol": -78.8, "centre": "Si3", "centre's_charge": 1.93, "centre's_neighbours": [{"atoms": "Si3–O8", "group": "OH(Si), which leaves", "length_ang": 4.286, "bond_order": 0, "charge": -0.92, "hydrogen_bonds_accepted": 1}, {"atoms": "Si3–O2", "group": "O(Si)", "length_ang": 1.661, "bond_order": 0.69, "charge": -1.01, "hydrogen_bonds_accepted": 0}, {"atoms": "Si3–O4", "group": "O(Si)", "length_ang": 1.662, "bond_order": 0.69, "charge": -1.02, "hydrogen_bonds_accepted": 0}, {"atoms": "Si3–O6", "group": "O(Si)", "length_ang": 1.674, "bond_order": 0.66, "charge": -1.0, "hydrogen_bonds_accepted": 1}, {"atoms": "Si3–F10", "group": "F", "length_ang": 1.758, "bond_order": 0.44, "charge": -0.62, "hydrogen_bonds_accepted": 0}, {"atoms": "Si3–F11", "group": "F", "length_ang": 1.712, "bond_order": 0.48, "charge": -0.62, "hydrogen_bonds_accepted": 1}]}], "barrier": {"at_25_C_kJ_per_mol": {"ωB97M-V": 63.9, "PBE0-D3(BJ)": 71.3, "r²SCAN-D4": 61.8, "LC-ωPBE-D3(BJ)": 72.2, "ωB97M-V in C-PCM": 68.6}, "range_over_the_methods_kJ_per_mol": 10.4, "that_range_as_percent_of_ωB97M-V's_barrier": 16, "by_ωB97M-V_it_runs": "from the separate reactants to saddle 3", "its_parts_by_ωB97M-V_kJ_per_mol": {"energy_in_a_vacuum": -62.7, "the_continuum": 34.5, "zero_point_energy": 17.3, "thermal_enthalpy": -8.2, "minus_T_times_entropy": 83.0}, "the_same_rise_by_the_structures'_B3LYP-D4_kJ_per_mol": 78.9}, "rates": [{"celsius": 25, "barrier_by_ωB97M-V_kJ_per_mol": 63.9, "log10_of_the_rate_per_second_with_1_mol_per_L_of_etchant": {"ωB97M-V": 1.6, "PBE0-D3(BJ)": 0.3, "r²SCAN-D4": 2.0, "LC-ωPBE-D3(BJ)": 0.1, "ωB97M-V in C-PCM": 0.8}, "log10_of_the_dilute_rate_constant_from_the_separate_reactants_by_ωB97M-V_L_per_mol_s": 1.6}, {"celsius": 80, "barrier_by_ωB97M-V_kJ_per_mol": 77.7, "log10_of_the_rate_per_second_with_1_mol_per_L_of_etchant": {"ωB97M-V": 1.4, "PBE0-D3(BJ)": 0.3, "r²SCAN-D4": 1.7, "LC-ωPBE-D3(BJ)": 0.1, "ωB97M-V in C-PCM": 0.7}}], "net_reaction": {"about": "That bond's reaction with the neutral reagent, between separate molecules in the continuum with no explicit water, each at 1 mol/L but for water, which is pure. Against eight measured equilibria, ωB97M-V's net reactions are 28 kJ/mol (109%) too favourable for the four in which HF replaces a borate's OH, and 6 (47%) off on average for the rest. Against the NBS tables (Wagman et al., J. Phys. Chem. Ref. Data 11, Suppl. 2, 1982), ωB97M-V in SMD hydrates a lone HF 14 kJ/mol (43%) too weakly, and a water 4 kJ/mol (16%) too strongly, which by itself makes the side with HF too high.", "smiles": "F + [SiH3]O[Si](O[SiH3])(O[SiH3])O[SiH3] >> F[Si](O[SiH3])(O[SiH3])O[SiH3] + O[SiH3]", "free_energy_at_25_C_kJ_per_mol": {"ωB97M-V": -24.6, "PBE0-D3(BJ)": -21.9, "r²SCAN-D4": -27.3, "LC-ωPBE-D3(BJ)": -19.9, "CCSD(T)": -23.9, "ωB97M-V in C-PCM": -21.8}, "energy_without_thermal_terms_by_ωB97M-V_kJ_per_mol": -20.7}, "other_saddles_or_held_points": {"about": "These are the structures' own B3LYP-D4 energies, with no thermal terms, above the reactants' complex. None is on the paths above.", "list": [{"between": ["the products' complex", "intermediate 1"], "is_a_saddle": true, "energy_kJ_per_mol": 32.1, "changing_bonds_ang": ["Si–O 2.30", "O–H 1.07", "F–H 1.33"]}]}, "starts_in_the_search": 8953, "doubts": ["Some of these results are doubtful; see the notes after them."], "series": ["Si–OSiH₃, with OH or OSiH₃ on the centre, in which what changes is the number of OSiH₃ groups on the centre", "Si–OSiH₃, with F or OSiH₃ on the centre, in which what changes is the number of OSiH₃ groups on the centre", "Si–OSiH₃, with OSiH₃ or CH₃ on the centre, in which what changes is the number of CH₃ groups on the centre", "Si–OSiH₃, with OSiH₃ or H on the centre, in which what changes is the number of H groups on the centre", "Si(OSiH₃)₃–OSiH₃ with each etchant"], "structures_ang": {"the separate cluster": ["Si -1.192 -1.717 2.276", "O -0.596 -0.362 1.550", "Si -0.119 0.371 0.189", "O 1.457 0.733 0.298", "Si 2.892 0.341 1.013", "O -0.957 1.737 -0.004", "Si -1.911 2.668 -0.976", "O -0.377 -0.610 -1.075", "Si 0.247 -1.410 -2.373", "H -0.313 -2.060 3.416", "H -2.563 -1.438 2.763", "H -1.220 -2.835 1.303", "H 3.979 0.722 0.084", "H 2.938 -1.116 1.281", "H 3.029 1.087 2.286", "H -2.137 1.975 -2.267", "H -3.203 2.896 -0.291", "H -1.230 3.962 -1.209", "H -0.202 -0.740 -3.615", "H 1.728 -1.398 -2.302", "H -0.251 -2.804 -2.345"], "the reactants' complex": ["Si 2.895 -0.796 -2.621", "O 1.727 -1.062 -1.486", "Si 0.556 -0.520 -0.515", "O 1.106 -0.239 0.970", "Si 2.409 -0.064 1.971", "O -0.075 0.865 -1.087", "Si -1.025 1.419 -2.332", "O -0.619 -1.648 -0.456", "Si -0.943 -3.141 -1.113", "F 0.018 1.657 3.444", "F -1.284 -0.212 3.603", "O -2.664 -0.582 1.349", "O -2.989 2.122 0.701", "O -0.284 2.872 1.085", "H 2.694 0.537 -3.235", "H 2.787 -1.853 -3.651", "H 4.222 -0.857 -1.966", "H 3.557 -0.796 1.381", "H 2.755 1.368 2.095", "H 2.073 -0.643 3.288", "H -1.219 2.869 -2.126", "H -0.327 1.169 -3.615", "H -2.322 0.706 -2.323", "H 0.087 -4.110 -0.673", "H -2.277 -3.542 -0.621", "H -0.942 -3.039 -2.590", "H -0.627 0.720 3.525", "H -2.043 -0.997 0.724", "H -2.150 -0.487 2.187", "H -2.900 1.160 0.889", "H -2.082 2.471 0.840", "H 0.015 2.238 0.410", "H -0.128 2.417 1.947"], "saddle 1": ["Si 1.051 -2.576 1.674", "O 0.114 -2.061 0.422", "Si -0.742 -0.757 -0.058", "O -1.849 -0.156 0.985", "Si -1.990 0.494 2.490", "O -1.783 -1.499 -1.147", "Si -3.408 -1.649 -1.280", "O -0.004 0.290 -1.078", "Si -0.127 0.606 -2.689", "F 0.647 0.254 1.367", "F 3.129 -1.357 -1.573", "O 2.979 0.312 0.172", "O 0.677 2.858 0.907", "O 2.775 2.867 -0.818", "H 1.112 -4.054 1.555", "H 0.450 -2.236 2.983", "H 2.432 -2.051 1.597", "H -1.522 1.897 2.533", "H -3.442 0.479 2.801", "H -1.285 -0.312 3.512", "H -4.072 -0.323 -1.367", "H -3.982 -2.389 -0.126", "H -3.692 -2.407 -2.523", "H -1.499 1.050 -3.038", "H 0.221 -0.586 -3.498", "H 0.827 1.698 -2.992", "H 3.047 -0.654 -0.841", "H 2.996 1.213 -0.238", "H 2.097 0.263 0.635", "H 0.612 1.884 1.090", "H -0.184 3.102 0.538", "H 2.452 2.835 -1.732", "H 1.960 2.966 -0.261"], "intermediate 1": ["Si 3.896 0.783 0.436", "O 2.488 0.531 -0.373", "Si 0.937 0.106 0.073", "O 0.490 -1.515 0.162", "Si 0.201 -2.610 -1.044", "O -0.172 1.272 0.506", "Si -0.513 2.052 1.913", "O 0.411 0.185 -1.609", "Si 1.216 0.704 -2.939", "F 1.457 -0.009 1.738", "F -4.401 1.130 1.948", "O -3.269 -0.619 0.722", "O -2.302 0.372 -1.612", "O -1.326 -1.822 2.230", "H 4.365 -0.445 1.123", "H 3.773 1.882 1.425", "H 4.907 1.172 -0.579", "H 0.153 -3.937 -0.380", "H 1.295 -2.618 -2.043", "H -1.096 -2.381 -1.720", "H -0.991 1.127 2.969", "H -1.594 3.022 1.612", "H 0.664 2.801 2.419", "H 0.260 0.625 -4.075", "H 2.387 -0.146 -3.270", "H 1.668 2.113 -2.817", "H -3.904 0.406 1.434", "H -2.857 -0.276 -0.115", "H -2.547 -1.035 1.258", "H -2.611 -0.198 -2.332", "H -1.314 0.310 -1.644", "H -1.104 -1.239 2.972", "H -0.564 -1.744 1.612"], "saddle 2": ["Si 3.029 -0.583 0.958", "O 2.050 -0.329 -0.343", "Si 0.696 0.570 -0.667", "O -0.560 -0.198 -1.438", "Si -0.794 -0.607 -3.028", "O 0.570 2.123 -0.105", "Si 0.924 3.633 -0.663", "O -0.054 0.059 0.951", "Si -0.556 1.096 2.164", "F 1.345 1.107 -2.161", "F -0.489 -2.235 1.180", "O -3.137 -2.124 1.631", "O -3.178 -0.023 -0.247", "O 1.055 -3.257 -0.845", "H 2.476 -1.629 1.850", "H 3.191 0.675 1.726", "H 4.345 -1.028 0.445", "H -1.100 0.591 -3.845", "H -1.958 -1.522 -3.054", "H 0.391 -1.303 -3.580", "H 2.373 3.767 -0.948", "H 0.546 4.581 0.411", "H 0.147 3.943 -1.887", "H -1.130 0.204 3.201", "H -1.600 2.034 1.706", "H 0.589 1.831 2.745", "H -0.271 -1.102 1.072", "H 0.465 -2.983 -0.111", "H -3.257 -1.801 2.537", "H -3.229 -0.733 0.430", "H -2.257 -0.067 -0.568", "H 1.544 -2.446 -1.053", "H -2.164 -2.243 1.533"], "intermediate 2": ["Si -1.709 1.136 -2.230", "O -0.257 0.486 -1.782", "Si 0.686 0.532 -0.416", "O 1.202 1.990 0.175", "Si 2.534 2.948 0.020", "O 0.929 -0.870 0.419", "Si 2.085 -2.043 0.430", "O -0.851 0.813 0.621", "Si -1.069 2.088 1.687", "F 2.111 0.322 -1.338", "F -2.214 -1.074 0.931", "O -0.243 -2.189 -2.885", "O -1.037 -1.745 3.292", "O -1.557 -3.157 -0.628", "H -1.827 2.532 -1.745", "H -2.839 0.332 -1.712", "H -1.742 1.123 -3.710", "H 2.717 3.378 -1.387", "H 3.752 2.241 0.485", "H 2.303 4.138 0.871", "H 2.225 -2.690 -0.895", "H 1.655 -3.058 1.421", "H 3.396 -1.487 0.845", "H -0.029 2.109 2.738", "H -2.385 1.824 2.318", "H -1.127 3.380 0.973", "H -1.533 -0.113 0.756", "H -1.010 -3.741 -0.081", "H -0.089 -1.259 -2.640", "H -0.124 -1.452 3.158", "H -1.482 -1.535 2.441", "H -1.783 -2.397 -0.041", "H -0.690 -2.562 -2.090"], "saddle 3": ["Si -1.713 1.214 -2.127", "O -0.212 0.517 -2.014", "Si 1.024 0.488 -0.945", "O 1.464 1.884 -0.224", "Si 2.659 3.021 -0.296", "O 1.327 -0.917 -0.203", "Si 1.573 -1.785 1.170", "O -0.607 0.682 0.540", "Si -0.621 1.845 1.727", "F 2.243 0.415 -2.063", "F -1.862 -1.377 0.872", "O -0.391 -2.146 -3.225", "O -1.743 -1.836 3.461", "O -1.478 -3.227 -0.916", "H -1.709 2.564 -1.521", "H -2.744 0.363 -1.497", "H -1.998 1.326 -3.576", "H 2.668 3.671 -1.628", "H 3.977 2.393 -0.039", "H 2.365 4.022 0.752", "H 3.032 -1.993 1.339", "H 0.905 -3.098 1.030", "H 1.048 -1.069 2.355", "H -0.762 3.188 1.125", "H 0.602 1.794 2.561", "H -1.797 1.571 2.591", "H -1.163 -0.188 0.680", "H -0.832 -3.832 -0.521", "H -0.227 -1.217 -2.986", "H -0.858 -1.541 3.721", "H -1.778 -1.674 2.483", "H -1.619 -2.523 -0.226", "H -0.771 -2.534 -2.400"], "the products' complex": ["Si 1.306 -2.797 -0.218", "O 0.571 -1.477 0.436", "Si 1.077 0.073 0.756", "O 2.002 0.384 2.101", "Si 3.621 0.408 2.395", "O 0.669 1.326 -0.276", "Si 1.523 2.037 -1.504", "O -2.592 -0.464 -1.393", "Si -1.609 -1.237 -2.473", "F 2.537 -0.201 -0.186", "F -0.349 0.359 1.659", "O -3.598 1.609 1.712", "O -2.036 1.985 -0.566", "O -2.706 -0.994 1.352", "H 1.597 -2.616 -1.661", "H 0.367 -3.934 -0.062", "H 2.565 -3.119 0.497", "H 3.788 0.761 3.827", "H 4.242 -0.917 2.158", "H 4.313 1.430 1.572", "H 2.799 2.605 -1.009", "H 1.790 1.104 -2.621", "H 0.668 3.141 -2.003", "H -0.307 -0.541 -2.599", "H -1.399 -2.624 -1.994", "H -2.252 -1.294 -3.812", "H -3.426 0.637 1.660", "H -4.544 1.710 1.530", "H -2.399 0.494 -1.158", "H -2.563 1.969 0.267", "H -1.107 1.814 -0.298", "H -2.745 -0.967 0.371", "H -1.805 -0.661 1.540"]}, "notes_on_the_results": {"doubts": ["For saddle 2: the surface is so flat that the vibrations don't confirm it as a saddle."]}, "run_times": ["search by a learned potential (OrbMol-v2) plus a model of solvation (33 atoms): 754 s on 32 vCPUs (Intel Xeon).", "convergence of saddles, with the descents to their ends, by B3LYP-D4 in C-PCM water, in PySCF, 4 runs (33 atoms): 1,015 to 1,700 s each on 16 vCPUs (AMD EPYC).", "relaxation of the lowest candidates by B3LYP-D4 in C-PCM water, in PySCF, 5 runs (33 atoms): 148 to 932 s each on 16 vCPUs (AMD EPYC, Intel Xeon).", "vibrations by B3LYP-D4 in C-PCM water, in PySCF, 7 runs (33 atoms): 975 to 1,319 s each on 32 vCPUs (AMD EPYC, Intel Xeon).", "search by a learned potential (OrbMol-v2) plus a model of solvation, 3 runs (12 to 21 atoms): 192 to 333 s each on 16 vCPUs (AMD EPYC).", "relaxation of the lowest candidates by B3LYP-D4 in C-PCM water, in PySCF, 2 runs (17 to 21 atoms): 213 to 409 s each on 8 vCPUs (AMD EPYC).", "vibrations by B3LYP-D4 in C-PCM water, in PySCF, 2 runs (17 to 21 atoms): 227 to 614 s each on 16 vCPUs (AMD EPYC).", "relaxation of the lowest candidates by B3LYP-D4 in C-PCM water, in PySCF, 3 runs (2 to 12 atoms): 12 to 105 s each on 4 vCPUs (AMD EPYC).", "vibrations by B3LYP-D4 in C-PCM water, in PySCF, 3 runs (2 to 12 atoms): 7 to 189 s each on 4 vCPUs (AMD EPYC).", "search by a learned potential (OrbMol-v2) plus a model of solvation, 2 runs (2 to 6 atoms): 11 to 18 s each on 4 vCPUs (AMD EPYC).", "def2-TZVPD single points in PySCF, in four functionals in SMD water, and in ωB97M-V also in C-PCM and a vacuum, 7 runs (33 atoms): 918 to 1,101 s each on 8 vCPUs (AMD EPYC).", "def2-TZVPD single points in PySCF, in four functionals in SMD water, and in ωB97M-V also in C-PCM and a vacuum, 5 runs (2 to 21 atoms): 11 to 406 s each on 4 vCPUs (AMD EPYC, Intel Xeon)."]}